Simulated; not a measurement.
{"formula": "NaSnP", "space_group": "P6_3mc", "property": "Seebeck coefficient against doping and temperature", "of": {"carriers": "holes"}, "method": {"name": "Boltzmann equation at a constant relaxation time, on HSE06's bands with spin–orbit coupling, as our own script fitted them to its levels and r²SCAN's", "program": "The DFT code and BoltzTraP2 26.3.1", "known_error": "In our tests on 16 doped crystals with gaps under 1 eV in r²SCAN, it missed 66 measured coefficients by 20 μV/K in the median, and nine in ten by under 70. Our checks add no k-points between the lines that a note describes, so a value can occasionally be off by several times what they show, above all where many bands cross near an edge, as in a supercell."}, "notes": ["Each mass is that of one parabolic band with as many holes and the same conductivity or Seebeck coefficient. Those are of the holes alone, and count the undoped crystal's own among them.", "While one sign of carrier conducts, the coefficient depends on how the relaxation time changes with energy, and not on its length. The second set of values has scattering in proportion to the density of states, which in doped crystals missed measurements by more, nearly always falling short, and sometimes had the wrong sign.", "The highest power factor is sought among the dopings of 10¹⁷ to 10²¹ per cm³ that give the coefficient the carriers' own sign, and leave the Fermi level within 0.5 eV of the gap.", "Doping only moves the Fermi level in the static crystal's bands, which is crude at 10²¹ per cm³. Phonon drag and polarons are left out, and whether the crystal can be so doped or so heated isn't calculated."], "caution": "Some of these results are doubtful; see the notes after them.", "structure": {"cell": {"a": 3.887, "c": 11.529}, "sites": [["Na", "2b", "1/3", "2/3", 0], ["Sn", "2a", 0, 0, 0.2215], ["P", "2b", "1/3", "2/3", 0.3353]], "relaxed_in": "r²SCAN+rVV10", "starting_structure": "a calculated one from the Materials Project"}, "values": {"net_doping_per_cm3": [1e+18, 1e+19, 1e+20, 1e+21], "seebeck_coefficient_microvolt_per_K": {"300 K": [570, 372, 173, 28], "600 K": [628, 429, 231, 57], "900 K": [547, 463, 267, 83]}, "seebeck_coefficient_with_scattering_by_density_of_states_microvolt_per_K": {"300 K": [570, 372, 173, 22], "600 K": [622, 424, 225, 44], "900 K": [480, 453, 256, 66]}, "seebeck_coefficient_by_axis_microvolt_per_K": {"a": {"300 K": [603, 405, 208, 45], "600 K": [670, 472, 273, 85], "900 K": [221, 504, 312, 119]}, "c": {"300 K": [567, 369, 170, 25], "600 K": [622, 424, 225, 50], "900 K": [620, 457, 259, 74]}}, "conductivity_over_relaxation_time_1e18_per_ohm_m_s": {"300 K": [0.062, 0.62, 6.1, 52], "600 K": [0.059, 0.59, 5.8, 51], "900 K": [0.064, 0.56, 5.6, 49]}, "conductivity_over_relaxation_time_by_axis_1e18_per_ohm_m_s": {"a": {"300 K": [0.0076, 0.076, 0.82, 15], "600 K": [0.0098, 0.099, 1.0, 15], "900 K": [0.018, 0.12, 1.2, 15]}, "c": {"300 K": [0.17, 1.7, 17, 130], "600 K": [0.16, 1.6, 15, 120], "900 K": [0.16, 1.5, 14, 120]}}, "undoped_seebeck_coefficient_microvolt_per_K": {"600 K": -193, "900 K": -138}, "undoped_seebeck_coefficient_with_scattering_by_density_of_states_microvolt_per_K": {"600 K": -498, "900 K": -270}, "undoped_seebeck_coefficient_by_axis_microvolt_per_K": {"a": {"600 K": -853, "900 K": -588}, "c": {"600 K": 497, "900 K": 338}}, "undoped_conductivity_over_relaxation_time_1e18_per_ohm_m_s": {"600 K": 0.0007, "900 K": 0.034}, "undoped_conductivity_over_relaxation_time_by_axis_1e18_per_ohm_m_s": {"a": {"600 K": 0.00054, "900 K": 0.026}, "c": {"600 K": 0.001, "900 K": 0.049}}, "undoped_carriers_of_each_sign_per_cm3": {"600 K": 4700000000000000.0, "900 K": 2.4e+17}, "fermi_level_below_the_valence_band_top_eV": {"300 K": [-0.12, -0.06, 0.01, 0.24], "600 K": [-0.28, -0.16, -0.03, 0.23], "900 K": [-0.44, -0.27, -0.08, 0.22]}, "conductivity_mass_in_electron_masses": {"300 K": [0.45, 0.45, 0.46, 0.54], "600 K": [0.48, 0.48, 0.48, 0.55], "900 K": [0.5, 0.5, 0.51, 0.57]}, "seebeck_mass_in_electron_masses": {"300 K": [1.8, 1.8, 1.6, 0.95], "600 K": [1.4, 1.4, 1.3, 0.97], "900 K": [1.2, 1.2, 1.2, 0.97]}, "highest_power_factor_over_relaxation_time_1e10_W_per_m_K2_s": {"300 K": 18, "600 K": 34, "900 K": 49}, "doping_at_that_power_factor_per_cm3": {"300 K": 1e+20, "600 K": 2e+20, "900 K": 3e+20}, "seebeck_coefficient_at_that_power_factor_microvolt_per_K": {"300 K": 173, "600 K": 172, "900 K": 173}, "gap_of_these_bands_eV": 1.04}, "ground_state": {"method": "r²SCAN+rVV10", "program": "dft", "energy_above_hull_meV_per_atom": 0, "magnetic_order": "none"}, "notes_on_the_results": {"notes": ["The bands are r²SCAN's, corrected by a fit to HSE06's own levels at 53 k-points. Near the edges the fit misses a point that is left out of it by about 1 meV, on average.", "The bands have a gap of 1.04 eV, against a gap of 0.84 eV in r²SCAN with spin–orbit coupling.", "Within 0.3 eV of their top, the valence bands have maxima at a point near k = (0.11, 0.01, 0) (one valley, in one spin–orbit branch) and at Γ (one valley, in one spin–orbit branch, 0.01 eV lower). Here k is in the reciprocal axes of the conventional cell. Valleys with a barrier of under 15 meV between them count as one. Where the coupling parts the spins, a valley that is named for a point may lie beside it. Where two bands cross, the interpolation can make the crossing look like a valley.", "The sums count the calculated bands' states within 1.2 eV of the band edges, with BoltzTraP2's limit on the Fermi function's argument (fd._FD_XMAX) set to 60. For the second set, our script finds the mean squared velocity at each energy in bins of 0.005 meV, on up to eight randomly shifted k-meshes.", "BoltzTraP2 interpolated the bands from 564 k-points that symmetry leaves distinct, and misses further points near the edges by about 1 meV. The crystal's lattice planes lie up to 11.5 Å apart, so each k-point near a band edge was put on a line of 16 across the zone, at right angles to those planes. As a check, the sums were repeated with lines of half as many, and with a Fourier series that is smoother from one line to the next, each time with other random shifts. That changes the given tables of Seebeck coefficients and conductivities by 2% or less, with a coefficient's size taken as at least 86 μV/K and at most 500.", "The undoped crystal's own electrons and holes change the coefficient by 10 μV/K or more up to 10¹⁸ per cm³ at 900 K, and the second set's often at heavier doping and lower temperature too. Those values hang on the gap, and on giving electrons and holes the same relaxation time.", "The undoped values hang on the gap, and the coefficient above all on the assumption that electrons and holes have the same relaxation time. At 600 K they hold only for a perfect crystal, since a real one's defects can outnumber so few carriers. At 300 K so few carriers cross the gap that they aren't given.", "The values without an axis are for grains of all orientations side by side. It can conduct under 5% as well in the plane of a and b as it does at best, so the coefficient there is of little use, and a few carriers of the other sign can set it.", "The remaining notes are on the crystal's structure and ground state.", "At its size, the gap in r²SCAN+rVV10 is typically 20 to 40% too narrow, by our tests, and can be under half the real one."]}, "run_times": {"this_property": ["r²SCAN single point, 2 runs (6 atoms): 7 s (72 k-points) and 8 s (400 k-points) on 4 vCPUs (AMD EPYC).", "r²SCAN single point with band energies, 3 runs (6 atoms, 192 k-points): from 7 s (bands at 14 k-points) to 18 s (bands at 92 k-points) on 4 vCPUs (AMD EPYC), summing to 34 s.", "r²SCAN+SOC single point with band energies, 3 runs (6 atoms, 192 k-points): from 14 s (bands at 42 k-points) to 27 s (bands at 104 k-points) on 16 vCPUs (Intel Xeon), summing to 57 s.", "r²SCAN+SOC single point with band energies, 2 runs (6 atoms, 192 k-points): 20 s (bands at 16 k-points) and 30 s (bands at 12 k-points) on 4 vCPUs (Intel Xeon).", "Gaussian-process model of a hybrid's correction to the bands, 3 runs: 1 to 2 s each on 4 vCPUs (AMD EPYC), summing to 4 s.", "HSE06+SOC single point with band energies, 2 runs (6 atoms, 54 k-points, light settings): 70 s (bands at 23 k-points) and 1.9 min (bands at 18 k-points) on 16 vCPUs.", "r²SCAN+SOC single point with band energies, 2 runs (6 atoms, 192 k-points): 22 s (bands at 176 k-points) and 23 s (bands at 177 k-points) on 16 vCPUs (Intel Xeon).", "BoltzTraP2, band interpolation and Boltzmann transport, 3 runs (6 atoms, 16 bands): from 32 s to 36 s (both of those: 564 irreducible k-points) on 4 vCPUs (AMD EPYC), summing to 1.7 min.", "BoltzTraP2, band interpolation and search for valleys (6 atoms, 16 bands, 217 irreducible k-points): 4 s on 4 vCPUs (AMD EPYC).", "Together these used 90 vCPU-minutes."]}}